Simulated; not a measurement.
{"formula": "LaBiOSe2", "space_group": "P4/nmm", "property": "quasiparticle band gap", "method": {"name": "G₀W₀ from r²SCAN, without phonons or spin–orbit coupling, but for the values that name the coupling", "program": "our DFT code", "known_error": "In our tests on nine simple compounds of Tl, Pb or Bi, G₀W₀ from r²SCAN was 0.3 eV too wide on average with spin–orbit coupling."}, "notes": ["For the gap with spin–orbit coupling, each band edge is moved as the coupling moves it in r²SCAN.", "Our DFT code gives the quasiparticle levels, and our own scripts extrapolate them in plane waves and k-points and interpolate them onto a denser mesh of k-points.", "Coordinates of k are in the reciprocal axes of the conventional cell.", "The remaining notes are on the crystal's structure and ground state.", "The ground state's two gaps alone don't show whether spin–orbit coupling has inverted the bands."], "structure": {"origin_choice": 2, "cell": {"a": 4.122, "c": 14.644}, "sites": [["La", "2c", 0.25, 0.25, 0.0829], ["Bi", "2c", 0.25, 0.25, 0.6328], ["O", "2a", 0.75, 0.25, 0], ["Se", "2c", 0.25, 0.25, 0.3978], ["Se", "2c", 0.25, 0.25, 0.8121]], "relaxed_in": "r²SCAN+rVV10", "starting_structure": "a calculated one from the Materials Project"}, "values": {"band_gap_eV": 1.18, "gap_type": "direct", "valence_top_at": "near k = (0.47, 0, 0)", "conduction_bottom_at": "near k = (0.47, 0, 0)", "least_direct_gap_eV": 1.18, "numerical_error_eV": 0.06, "quasiparticle_weight_at_valence_top": 0.76, "quasiparticle_weight_at_conduction_bottom": 0.77, "gap_between_the_same_states_in_r²SCAN_eV": 0.88, "gap_between_the_same_states_with_bare_exchange_eV": 4.5, "band_gap_with_spin_orbit_eV": 0.64, "least_direct_gap_with_spin_orbit_eV": 0.64}, "ground_state": {"method": "r²SCAN+rVV10", "program": "our DFT code", "energy_above_hull_meV_per_atom": 0, "band_gap_eV": 0.87, "band_gap_with_spin_orbit_eV": 0.33, "magnetic_order": "none"}, "repeats": [{"of": "G₀W₀", "report": ["VASP repeated G₀W₀ from r²SCAN on the ground state's structure, with its own PAW files, on 4 k-points. A band edge lies off that mesh, so the two codes are taken to differ there as they do on it. VASP also repeated the runs that extrapolate the basis, up to a cutoff of 165 eV in the screening, on a coarse mesh. The corrections for finer meshes and higher cutoffs are our DFT code's.", "Band gap by G₀W₀: 1.27 eV with VASP's runs in place of those of our DFT code, against 1.18 from our DFT code alone.", "G₀W₀ was repeated only on a coarser k-mesh and with the smaller bases, with no estimate of the repeat's own error. The corrections for finer meshes and for the largest basis are our DFT code's in both results, and are unchecked."]}, {"of": "G₀W₀ with spin–orbit coupling", "report": ["VASP repeated G₀W₀ from r²SCAN on the ground state's structure, with its own PAW files, on 4 k-points. A band edge lies off that mesh, so the two codes are taken to differ there as they do on it. VASP also repeated the runs that extrapolate the basis, up to a cutoff of 165 eV in the screening, on a coarse mesh. The corrections for finer meshes and higher cutoffs are our DFT code's. So is the effect of spin–orbit coupling.", "Band gap in G₀W₀, with spin–orbit coupling: 0.72 eV with VASP's runs in place of those of our DFT code, against 0.64 from our DFT code alone.", "G₀W₀ was repeated only on a coarser k-mesh and with the smaller bases, with no estimate of the repeat's own error. The corrections for finer meshes and for the largest basis are our DFT code's in both results, and are unchecked."]}], "notes_on_the_results": {"notes": ["G₀W₀ starts from r²SCAN without rVV10, whose gap on this structure is 0.88 eV.", "On 72 k-points, with the screening and the empty bands cut off at 100 eV, G₀W₀'s gap is an unconverged 1.00 eV. Extrapolating the mesh, from 36 and 72 points, changes that by +0.01 eV. Extrapolating the basis, by runs with harder PAW files and cutoffs of up to 260 eV on a coarser mesh, and by a remainder that is fitted to higher cutoffs in small cells, changes it by +0.17 eV. An edge lies between the mesh's points, where the correction is interpolated. The numerical error is about ±0.06 eV, mostly from the basis.", "With the coupling, r²SCAN's least direct gap is 0.34 eV. Its bands are taken not to be inverted, since the states on the gap's two sides don't exchange their weights on the elements."]}, "run_times": {"this_property": ["Our DFT code, G₀W₀@r²SCAN quasiparticle energies with their ground state, 3 runs (10 atoms): from 31 s (36 k-points, 629 bands, 100 eV screening cutoff) to 78 s (72 k-points, 629 bands, 100 eV screening cutoff) on 16 vCPUs (AMD EPYC), summing to 2.8 min.", "Our DFT code, G₀W₀@r²SCAN quasiparticle energies with their ground state, 3 runs (10 atoms, 4 k-points): from 17 s (629 bands, 100 eV screening cutoff) to 62 s (1,269 bands, 165 eV screening cutoff) on 4 vCPUs (AMD EPYC), summing to 2.0 min.", "Our DFT code, r²SCAN+rVV10 single point with band energies, 2 runs (10 atoms, 128 k-points): 14 s (bands at 14 k-points) and 14 s (bands at 4 k-points) on 4 vCPUs (AMD EPYC).", "Our DFT code, r²SCAN single point, 2 runs (10 atoms): 10 s (32 k-points) and 21 s (243 k-points) on 4 vCPUs (AMD EPYC).", "Our DFT code, r²SCAN single point with band energies, 3 runs (10 atoms, 128 k-points): from 16 s (bands at 14 k-points) to 30 s (bands at 79 k-points) on 4 vCPUs (AMD EPYC), summing to 69 s.", "Our DFT code, r²SCAN+SOC single point with band energies, 2 runs (10 atoms, 64 k-points): 13 s (bands at 9 k-points) and 19 s (with a search for the band edges over many further k-points) on 16 vCPUs (AMD EPYC).", "Our DFT code, r²SCAN single point with band energies, 2 runs (10 atoms): 10 s (64 k-points, bands at 9 k-points) and 12 s (128 k-points, bands at 4 k-points) on 4 vCPUs (AMD EPYC).", "Together these used 71 vCPU-minutes."]}}